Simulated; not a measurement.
{"formula": "MnN", "space_group": "F-43m", "property": "band gap", "method": {"name": "HSE06, without phonons or spin–orbit coupling", "program": "dft", "known_error": "In our tests HSE06 left no gap in two magnets that are measured to have one of about 1 eV or more."}, "notes": ["The calculation keeps the crystal's symmetry, so it could miss a gap that needs orbitals or charges to order, or atoms to pair.", "The remaining notes are on the crystal's structure and ground state.", "r²SCAN can give a metal moments that are too large, or that the real one lacks, and can choose the wrong order."], "caution": "The crystal's structure or ground state is in some doubt; see the notes after the results.", "values": {"band_gap_eV": 0.0}, "structure": {"cell": {"a": 4.443}, "sites": [["Mn", "4a", 0, 0, 0], ["N", "4c", 0.25, 0.25, 0.25]], "relaxed_in": "r²SCAN", "starting_structure": "a calculated one from the Materials Project"}, "ground_state": {"method": "r²SCAN", "program": "dft", "energy_above_hull_meV_per_atom": 149, "band_gap_eV": 0.0, "magnetic_order": "antiferromagnetic"}, "notes_on_the_results": {"notes": ["The remaining notes are on the crystal's structure and ground state.", "The crystal lies 149 meV per atom above another structure of this formula, one from the Materials Project in space group Fm-3m.", "In its magnetic order, a distortion shifts atoms by up to 0.01 Å, which is averaged out in the structure that is given."]}, "run_times": {"this_property": ["HSE06 single point with band energies, 2 runs (4 atoms, 432 k-points, bands at 5 k-points, spin-polarised): 38 to 64 s each on 16 vCPUs.", "PBEsol+U single point, 2 runs (4 atoms, 64 k-points, spin-polarised): 3 to 6 s each on 4 vCPUs.", "PBEsol+U search for the lowest filling of the orbitals (4 atoms, 64 k-points, spin-polarised, light settings): 4 s on 4 vCPUs (AMD EPYC).", "Together these used 28 vCPU-minutes."]}}